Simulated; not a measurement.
{"formula": "CaRhSi", "space_group": "P2_1/c", "property": "Bader charges", "method": {"name": "r²SCAN, with Bader's analysis of the density", "program": "our DFT code", "known_error": "In our tests on over 100 crystals, our DFT code's and VASP's mean charges of an element differed by 0.01 e in the median, and by about 0.3 e at most, in perchlorates, where our DFT code's match a calculation with all the electrons."}, "notes": ["A Bader charge is not an oxidation state: in a salt it's usually smaller, and in an alloy it also counts how the atoms share the space.", "Our own script averages the atoms' charges, and gives any maximum of the density on a bond between two like atoms of a non-metal or metalloid to those atoms.", "Electrons between the atoms, as in an electride, count as an atom's unless the density has a maximum there."], "caution": "The crystal's structure or ground state is in some doubt; see the notes after the results.", "values": {"mean_charges_e": {"Ca": 1.39, "Rh": -1.35, "Si": -0.03}, "mean_basin_volumes_Å3": {"Ca": 13.3, "Rh": 25.0, "Si": 19.0}}, "structure": {"cell": {"a": 5.827, "b": 5.694, "c": 7.593, "beta": 114.38}, "sites": [["Ca", "4e", 0.2007, 0.1303, 0.3855], ["Rh", "4e", 0.3927, 0.6118, 0.3068], ["Si", "4e", 0.2378, 0.6269, 0.5437]], "relaxed_in": "r²SCAN", "starting_structure": "a calculated one from the Alexandria database"}, "ground_state": {"method": "r²SCAN", "program": "our DFT code", "energy_above_hull_meV_per_atom": 50, "magnetic_order": "none"}, "notes_on_the_results": {"notes": ["The remaining notes are on the crystal's structure and ground state.", "Another structure of this formula, one built by analogy with a form of CaCoSi, in space group P4/nmm, lies 38 meV per atom below the crystal."]}, "run_times": {"this_property": ["Our DFT code, r²SCAN single point with Bader charges (12 atoms, 420 k-points): 21 s on 16 vCPUs (Intel Xeon)."]}}